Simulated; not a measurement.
{"formula": "MgRuIrO6", "space_group": "P-31c", "property": "Bader charges", "method": {"name": "r²SCAN, with Bader's analysis of the density", "program": "our DFT code", "known_error": "In our tests on over 100 crystals, our DFT code's and VASP's mean charges of an element differed by 0.01 e in the median, and by about 0.3 e at most, in perchlorates, where our DFT code's match a calculation with all the electrons."}, "notes": ["A Bader charge is not an oxidation state: in a salt it's usually smaller, and in an alloy it also counts how the atoms share the space.", "Our own script averages the atoms' charges, and gives any maximum of the density on a bond between two like atoms of a non-metal or metalloid to those atoms.", "Electrons between the atoms, as in an electride, count as an atom's unless the density has a maximum there.", "The values leave out spin–orbit coupling.", "The remaining notes are on the crystal's structure and ground state.", "Without a U, r²SCAN can turn an insulating oxide or halide with moments into a metal.", "The magnetic orders were compared without spin–orbit coupling, which is strong on Ru and Ir, and can change which is lowest.", "r²SCAN can give a metal moments that are too large, or that the real one lacks, and can choose the wrong order."], "structure": {"cell": {"a": 4.981, "c": 8.495}, "sites": [["Mg", "2c", "1/3", "2/3", 0.25], ["Ru", "2b", 0, 0, 0], ["Ir", "2d", "2/3", "1/3", 0.25], ["O", "12i", 0.0098, 0.3357, 0.6234]], "relaxed_in": "r²SCAN", "starting_structure": "a calculated one from the Alexandria database"}, "values": {"mean_charges_e": {"Mg": 1.76, "Ru": 2.12, "Ir": 2.04, "O": -0.99}, "mean_basin_volumes_Å3": {"Mg": 4.3, "Ru": 10.1, "Ir": 11.2, "O": 11.0}}, "ground_state": {"method": "r²SCAN", "program": "our DFT code", "energy_above_hull_meV_per_atom": 89, "magnetic_order": "ferrimagnetic"}, "run_times": {"this_property": ["Our DFT code, r²SCAN single point with Bader charges (18 atoms, 600 k-points, spin-polarised): 35 s on 16 vCPUs (AMD EPYC)."]}}